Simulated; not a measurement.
{"formula": "In5Sn", "space_group": "C2/m", "property": "plasma frequency and Fermi velocity", "method": {"name": "r²SCAN", "program": "The DFT code and BoltzTraP2 26.3.1", "known_error": "In our tests on 28 metals, its plasma frequencies missed the measured ones by 13% in the median and were mostly too high, most of all in the magnets Fe and FeSn, at 1.7 and 2.6 times the measured."}, "notes": ["The sums over the Fermi surface are at 300 K, without spin–orbit coupling. The plasma frequency is Drude's, unscreened. All electrons are taken to have one mean free path λ, which isn't calculated. Correlations that make electrons heavier are left out.", "The remaining notes are on the crystal's structure and ground state.", "r²SCAN puts grey tin, the reference for Sn, about 0.1 eV per atom too far below white tin, the metal (against the real difference in Mehl et al., arXiv:2010.07168). So a metal's formation energy can be about 0.1 eV too high for each Sn atom, as our fit to measured intermetallics also finds, with a wide scatter. That changes its energy above the hull only where elemental Sn is a competing phase."], "caution": "Some of these results are doubtful; see the notes after them.", "values": {"plasma_frequency_eV": 8.65, "rms_fermi_velocity_1e5_m_per_s": 12.9, "resistivity_times_mean_free_path_1e-16_ohm_m2": 8.91, "lowest_plasma_frequency_eV": 8.14, "highest_plasma_frequency_eV": 9.23, "resistivity_times_mean_free_path_along_best_axis_1e-16_ohm_m2": 7.85, "resistivity_times_mean_free_path_along_worst_axis_1e-16_ohm_m2": 10.1}, "structure": {"cell": {"a": 9.496, "b": 5.611, "c": 6.13, "beta": 97.95}, "sites": [["In", "2a", 0, 0, 0], ["In", "4i", 0.333, 0, 1.0014], ["In", "4i", 0.3344, 0, 0.5021], ["Sn", "2c", 0, 0, 0.5]], "relaxed_in": "r²SCAN", "starting_structure": "a calculated one from the Alexandria database"}, "ground_state": {"method": "r²SCAN", "program": "dft", "energy_above_hull_meV_per_atom": 39, "magnetic_order": "none"}, "notes_on_the_results": {"notes": ["The plasma frequency is 9.23 eV at 23° from [101], 8.55 along b and 8.14 at 2° from [10−1], with a root mean square of 8.65. On their own k-mesh, these sums have 0.47 states per eV and atom at the Fermi level.", "The resistivity times λ is 7.85 × 10⁻¹⁶ Ω m² at 24° from [101], 9.04 along b and 10.1 along [10−1], with a harmonic mean of 8.91.", "A check of the slopes at some points suggests that the interpolation makes the plasma frequency about 5% too low.", "The remaining notes are on the crystal's structure and ground state.", "The crystal's relaxation moved far from the starting structure."]}, "run_times": {"this_property": ["r²SCAN single point with band energies (6 atoms, 294 k-points, bands at 134 k-points): 24 s on 4 vCPUs (Intel Xeon).", "r²SCAN single point with band energies, 12 runs (6 atoms, 294 k-points): from 8 s (bands at 320 k-points) to 34 s (bands at 1,975 k-points) on 16 vCPUs, summing to 3.9 min.", "BoltzTraP2, band interpolation and Boltzmann transport, 4 runs (6 atoms): from 13 s (8 bands, 927 irreducible k-points) to 47 s (9 bands, 2,714 irreducible k-points) on 4 vCPUs (AMD EPYC), summing to 91 s.", "BoltzTraP2, band interpolation and Boltzmann transport (6 atoms, 9 bands, 7,900 irreducible k-points): 2.2 min on 32 vCPUs (AMD EPYC).", "Together these used 2.3 vCPU-hours."]}}